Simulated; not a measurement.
{"formula": "MgSe", "space_group": "P6_3/mmc", "property": "Seebeck coefficient against doping and temperature", "of": {"carriers": "holes"}, "method": {"name": "Boltzmann equation at a constant relaxation time, on r²SCAN's bands with spin–orbit coupling", "program": "The DFT code and BoltzTraP2 26.3.1", "known_error": "In our only tests with gaps over 1 eV in r²SCAN, on three oxides and TiCoSb, whose gaps reach 2.2 eV, it fell short of all 14 measured coefficients, typically by a third."}, "notes": ["BoltzTraP2 interpolated the bands from 159 k-points that symmetry leaves distinct, and misses further points near the edges by about 2 meV.", "Each mass is that of one parabolic band with as many holes and the same conductivity or Seebeck coefficient.", "The values without an axis are for grains of all orientations side by side.", "While one sign of carrier conducts, the coefficient depends on how the relaxation time changes with energy, and not on its length. The second set of values has scattering in proportion to the density of states, which in doped crystals missed measurements by more, nearly always falling short, and sometimes had the wrong sign.", "Doping only moves the Fermi level in the static crystal's bands, which is crude at 10²¹ per cm³. Phonon drag and polarons are left out, and whether the crystal can be so doped or so heated isn't calculated.", "The remaining notes are on the crystal's structure and ground state.", "The gap in r²SCAN is typically 20 to 30% too narrow, by our tests."], "caution": "Some of these results are doubtful; see the notes after them.", "structure": {"cell": {"a": 3.846, "c": 6.416}, "sites": [["Mg", "2a", 0, 0, 0], ["Se", "2c", "1/3", "2/3", 0.25]], "relaxed_in": "r²SCAN", "starting_structure": "a calculated one from the Alexandria database"}, "values": {"net_doping_per_cm3": [1e+18, 1e+19, 1e+20, 1e+21], "seebeck_coefficient_microvolt_per_K": {"300 K": [520, 328, 173, 59], "600 K": [656, 459, 271, 112], "900 K": [723, 525, 331, 157]}, "seebeck_coefficient_with_scattering_by_density_of_states_microvolt_per_K": {"300 K": [411, 221, 88, 34], "600 K": [556, 360, 186, 66], "900 K": [634, 436, 248, 95]}, "seebeck_coefficient_by_axis_microvolt_per_K": {"a": {"300 K": [508, 317, 165, 60], "600 K": [650, 453, 267, 113], "900 K": [721, 524, 330, 158]}, "c": {"300 K": [583, 387, 207, 57], "600 K": [679, 481, 285, 108], "900 K": [729, 531, 334, 151]}}, "conductivity_over_relaxation_time_1e18_per_ohm_m_s": {"300 K": [0.025, 0.24, 2.1, 21], "600 K": [0.021, 0.21, 2.1, 20], "900 K": [0.02, 0.2, 2.0, 20]}, "conductivity_over_relaxation_time_by_axis_1e18_per_ohm_m_s": {"a": {"300 K": [0.032, 0.3, 2.5, 24], "600 K": [0.025, 0.25, 2.4, 23], "900 K": [0.024, 0.24, 2.3, 23]}, "c": {"300 K": [0.011, 0.12, 1.3, 15], "600 K": [0.014, 0.14, 1.4, 15], "900 K": [0.014, 0.14, 1.4, 14]}}, "fermi_level_below_the_valence_band_top_eV": {"300 K": [-0.09, -0.02, 0.05, 0.21], "600 K": [-0.25, -0.13, 0.0, 0.2], "900 K": [-0.43, -0.25, -0.06, 0.17]}, "conductivity_mass_in_electron_masses": {"300 K": [1.1, 1.2, 1.3, 1.4], "600 K": [1.3, 1.3, 1.4, 1.4], "900 K": [1.4, 1.4, 1.4, 1.4]}, "seebeck_mass_in_electron_masses": {"300 K": [1.2, 1.3, 1.6, 2.0], "600 K": [1.8, 1.8, 1.9, 2.1], "900 K": [2.0, 2.0, 2.0, 2.2]}, "highest_power_factor_over_relaxation_time_1e10_W_per_m_K2_s": {"300 K": 8.6, "600 K": 25, "900 K": 49}, "doping_at_that_power_factor_per_cm3": {"300 K": 4e+20, "600 K": 9e+20, "900 K": 1e+21}, "seebeck_coefficient_at_that_power_factor_microvolt_per_K": {"300 K": 101, "600 K": 118, "900 K": 157}, "gap_of_these_bands_eV": 3.0}, "ground_state": {"method": "r²SCAN", "program": "dft", "energy_above_hull_meV_per_atom": 24, "magnetic_order": "none"}, "notes_on_the_results": {"notes": ["The bands have a gap of 3.00 eV, against a gap of 3.13 eV without spin–orbit coupling.", "Within 0.3 eV of their top, the valence bands have maxima at Γ (one valley) and at Γ (one valley, 0.08 eV lower).", "The highest power factor is sought among the dopings of 10¹⁷ to 10²¹ per cm³ that give the coefficient the carriers' own sign, and leave the Fermi level within 0.5 eV of the gap. At 900 K it is still rising at one of those limits.", "The remaining notes are on the crystal's structure and ground state.", "The crystal lies 24 meV per atom above another structure of this formula, one from the Materials Project in space group P6_3mc.", "Another structure of this formula, a measured one (COD 9008673) in space group Fm-3m, lies 12 meV per atom below the crystal."]}, "run_times": {"this_property": ["r²SCAN+SOC single point with band energies, 3 runs (4 atoms, 144 k-points): from 11 s (bands at 25 k-points) to 15 s (bands at 56 k-points) on 4 vCPUs (Intel Xeon), summing to 40 s.", "r²SCAN+SOC single point with band energies (4 atoms, 144 k-points, bands at 114 k-points): 7 s on 16 vCPUs (Intel Xeon).", "BoltzTraP2, band interpolation and Boltzmann transport (4 atoms, 7 bands, 159 irreducible k-points): 6 s on 4 vCPUs (Intel Xeon).", "BoltzTraP2, band interpolation and search for valleys (4 atoms, 7 bands, 159 irreducible k-points): 3 s on 4 vCPUs (Intel Xeon).", "Together these used 5.1 vCPU-minutes."]}}